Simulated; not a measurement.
{"material": "amorphous Pr₂Zr₂O₇ on 4H-SiC", "family": "amorphous insulators on GaN and silicon carbide", "design": {"channel": "4H-SiC", "host": "Zr", "guest": "Pr", "share": 0.5, "nitrogen": 0}, "what": "one periodic stack of amorphous Pr₂Zr₂O₇ and 4H-SiC(0001), with two interfaces", "formula": "Pr16Zr16C120H24O68Si120", "method": "Quenched from the melt with the learned potential PET-MAD, and partly relaxed in r²SCAN (our DFT code) with the channel's inner planes held. The barriers use this stack's line-up, HSE06 edges for the channel, and dielectric-dependent PBE0 edges for the vibrating glass. The channel is two mirrored halves, whose backs are capped with hydrogen and face each other across a gap.", "check_against_measurements": {"summary": "Barriers for holes were compared with 18 photoemission values from three groups, mostly of simple oxides on GaN. A change of insulator within one group's values was 0.63 eV off, against 1.03 eV for predicting no change, but among the metal oxides alone it was hardly better than predicting no change. Barriers for electrons failed the same check (1.6 eV off, no better than no change), and oxynitrides, the interface's own dipole and the other properties are unchecked.", "properties": {"barrier for holes": {"bar": "missed, with an error in a change of 0.63 eV, where 0.5 was allowed and predicting no change gives 1.03", "least_change_taken_as_resolved": "0.65 eV"}}, "failed": {"barrier for electrons": "an error in a change of 1.63 eV, against a bar of 0.50 and 1.60 for predicting no change"}}, "known_limit": "Against 12 measured cases on GaN and SiC, ten of this method's conduction edges were within about 0.8 eV, as often high as low. MgO's was about 3 eV too low, and that of an oxide of Al and Ti 1.5 eV too high. So a change in the barrier for electrons between insulators was no better than predicting none. Where our DFT code holds a lanthanide's 4f shell in the core, it uses pslibrary's PAW files with an added f projector. That projector was set by agreement with VASP, so a repeat in VASP isn't wholly independent.", "caveats": ["The learned potential treated Pr as La. DFT has Pr with its 4f shell in the core, so the edges leave out any 4f levels.", "By our own rule, a cell is partly crystallised if its cations' strongest Bragg peak is over half a perfect crystal's. Glassy ones have 0.15 to 0.4 of it, and some lie between.", "The hybrid's gaps of these glasses can miss those of real films by about 2 eV either way. Silica's is 9.9 eV against a measured 8.9 (Afanas'ev and Stesmans, 2000), and MgO's barriers on GaN are 2.3 eV for holes and 0.1 for electrons, against a measured 1.2 and 2.8 (Supardan and colleagues, 2019)."], "quench_ps": 13.8, "partly_crystallised": false, "strongest_bragg_peak_of_the_cations": 0.471, "barriers_ev": {"electrons": 0.325, "holes": 2.09}, "r2scan_gap_at_one_k_point_ev": 2.504, "largest_force_left_ev_angstrom": 0.124, "structure_from_learned_potential": {"lattice_angstrom": [[9.228, 5.328, 0.0], [-9.228, 5.328, 0.0], [0.0, 0.0, 44.613]], "sites_fractional": [["Si", 0.0011, 0.5037, 0.6138], ["Si", 0.1649, 0.8404, 0.6127], ["Si", 0.9966, 0.0, 0.6141], ["Si", 0.161, 0.3306, 0.6146], ["Si", 0.3337, 0.6764, 0.6152], ["Si", 0.3315, 0.169, 0.6151], ["Si", 0.4963, 0.5043, 0.6163], ["Si", 0.6616, 0.8363, 0.6147], ["Si", 0.5001, 0.0064, 0.6127], ["Si", 0.6663, 0.3388, 0.6132], ["Si", 0.8364, 0.6697, 0.6145], ["Si", 0.8298, 0.1713, 0.6129], ["C", 0.1662, 0.6717, 0.6005], ["C", 0.3329, 0.005, 0.5998], ["C", 0.1648, 0.1669, 0.6005], ["C", 0.329, 0.5033, 0.602], ["C", 0.4986, 0.8375, 0.5997], ["C", 0.4972, 0.3373, 0.6012], ["C", 0.666, 0.6694, 0.6018], ["C", 0.8305, 0.0025, 0.6008], ["C", 0.6656, 0.1718, 0.5992], ["C", 0.8348, 0.5034, 0.5998], ["C", 0.9977, 0.8364, 0.5992], ["C", 0.9989, 0.3361, 0.5999], ["Si", 0.1667, 0.6673, 0.5579], ["Si", 0.3332, 0.0011, 0.5576], ["Si", 0.1666, 0.1666, 0.558], ["Si", 0.3326, 0.5007, 0.5587], ["Si", 0.4996, 0.8335, 0.5576], ["Si", 0.4991, 0.3341, 0.5583], ["Si", 0.6664, 0.6669, 0.5586], ["Si", 0.8327, 0.0, 0.558], ["Si", 0.6666, 0.1675, 0.5573], ["Si", 0.8337, 0.5007, 0.5577], ["Si", 0.9993, 0.8338, 0.5574], ["Si", 1.0, 0.3339, 0.5576], ["C", 0.1667, 0.5, 0.5438], ["C", 0.3333, 0.8333, 0.5438], ["C", 0.1667, 1.0, 0.5438], ["C", 0.3333, 0.3333, 0.5438], ["C", 0.5, 0.6667, 0.5438], ["C", 0.5, 0.1667, 0.5438], ["C", 0.6667, 0.5, 0.5438], ["C", 0.8333, 0.8333, 0.5438], ["C", 0.6667, 1.0, 0.5438], ["C", 0.8333, 0.3333, 0.5438], ["C", 0.0, 0.6667, 0.5438], ["C", 0.0, 0.1667, 0.5438], ["Si", 0.1667, 0.5, 0.5014], ["Si", 0.3333, 0.8333, 0.5014], ["Si", 0.1667, 1.0, 0.5014], ["Si", 0.3333, 0.3333, 0.5014], ["Si", 0.5, 0.6667, 0.5014], ["Si", 0.5, 0.1667, 0.5014], ["Si", 0.6667, 0.5, 0.5014], ["Si", 0.8333, 0.8333, 0.5014], ["Si", 0.6667, 1.0, 0.5014], ["Si", 0.8333, 0.3333, 0.5014], ["Si", 0.0, 0.6667, 0.5014], ["Si", 0.0, 0.1667, 0.5014], ["C", 0.1667, 0.6667, 0.4872], ["C", 0.3333, 0.0, 0.4872], ["C", 0.1667, 0.1667, 0.4872], ["C", 0.3333, 0.5, 0.4872], ["C", 0.5, 0.8333, 0.4872], ["C", 0.5, 0.3333, 0.4872], ["C", 0.6667, 0.6667, 0.4872], ["C", 0.8333, 0.0, 0.4872], ["C", 0.6667, 0.1667, 0.4872], ["C", 0.8333, 0.5, 0.4872], ["C", 0.0, 0.8333, 0.4872], ["C", 0.0, 0.3333, 0.4872], ["Si", 0.1667, 0.6667, 0.4449], ["Si", 0.3333, 0.0, 0.4449], ["Si", 0.1667, 0.1667, 0.4449], ["Si", 0.3333, 0.5, 0.4449], ["Si", 0.5, 0.8333, 0.4449], ["Si", 0.5, 0.3333, 0.4449], ["Si", 0.6667, 0.6667, 0.4449], ["Si", 0.8333, 0.0, 0.4449], ["Si", 0.6667, 0.1667, 0.4449], ["Si", 0.8333, 0.5, 0.4449], ["Si", 0.0, 0.8333, 0.4449], ["Si", 0.0, 0.3333, 0.4449], ["C", 1.0, 0.5, 0.431], ["C", 0.1667, 0.8333, 0.431], ["C", 0.0, 0.0, 0.431], ["C", 0.1667, 0.3333, 0.431], ["C", 0.3333, 0.6667, 0.431], ["C", 0.3333, 0.1667, 0.431], ["C", 0.5, 0.5, 0.431], ["C", 0.6667, 0.8333, 0.431], ["C", 0.5, 1.0, 0.431], ["C", 0.6667, 0.3333, 0.431], ["C", 0.8333, 0.6667, 0.431], ["C", 0.8333, 0.1667, 0.431], ["Si", 1.0, 0.5, 0.3885], ["Si", 0.1667, 0.8333, 0.3885], ["Si", 0.0, 0.0, 0.3885], ["Si", 0.1667, 0.3333, 0.3885], ["Si", 0.3333, 0.6667, 0.3885], ["Si", 0.3333, 0.1667, 0.3885], ["Si", 0.5, 0.5, 0.3885], ["Si", 0.6667, 0.8333, 0.3885], ["Si", 0.5, 1.0, 0.3885], ["Si", 0.6667, 0.3333, 0.3885], ["Si", 0.8333, 0.6667, 0.3885], ["Si", 0.8333, 0.1667, 0.3885], ["C", 0.1667, 0.6667, 0.3744], ["C", 0.3333, 0.0, 0.3744], ["C", 0.1667, 0.1667, 0.3744], ["C", 0.3333, 0.5, 0.3744], ["C", 0.5, 0.8333, 0.3744], ["C", 0.5, 0.3333, 0.3744], ["C", 0.6667, 0.6667, 0.3744], ["C", 0.8333, 0.0, 0.3744], ["C", 0.6667, 0.1667, 0.3744], ["C", 0.8333, 0.5, 0.3744], ["C", 0.0, 0.8333, 0.3744], ["C", 0.0, 0.3333, 0.3744], ["H", 0.1667, 0.6667, 0.3504], ["H", 0.3333, 0.0, 0.3504], ["H", 0.1667, 0.1667, 0.3504], ["H", 0.3333, 0.5, 0.3504], ["H", 0.5, 0.8333, 0.3504], ["H", 0.5, 0.3333, 0.3504], ["H", 0.6667, 0.6667, 0.3504], ["H", 0.8333, 0.0, 0.3504], ["H", 0.6667, 0.1667, 0.3504], ["H", 0.8333, 0.5, 0.3504], ["H", 0.0, 0.8333, 0.3504], ["H", 0.0, 0.3333, 0.3504], ["Si", 0.0023, 0.5018, 0.9985], ["Si", 0.1673, 0.8319, 0.0002], ["Si", 0.9998, 0.9989, 0.9991], ["Si", 0.1695, 0.3356, 0.0004], ["Si", 0.3386, 0.6689, 0.9985], ["Si", 0.3316, 0.1669, 0.0008], ["Si", 0.5, 0.4976, 0.0007], ["Si", 0.672, 0.8287, 0.0008], ["Si", 0.5062, 0.9995, 0.0006], ["Si", 0.6667, 0.3342, 0.9987], ["Si", 0.8339, 0.663, 0.0009], ["Si", 0.8342, 0.1656, 0.998], ["C", 0.1696, 0.6664, 0.0132], ["C", 0.3355, 0.9995, 0.0133], ["C", 0.1652, 0.1663, 0.0142], ["C", 0.3348, 0.5015, 0.0138], ["C", 0.5041, 0.8322, 0.014], ["C", 0.5, 0.3311, 0.0141], ["C", 0.668, 0.6623, 0.015], ["C", 0.8353, 0.0004, 0.0135], ["C", 0.6697, 0.1688, 0.0133], ["C", 0.8351, 0.4978, 0.0138], ["C", 0.0005, 0.8328, 0.0135], ["C", 0.0009, 0.334, 0.0126], ["Si", 0.1671, 0.6663, 0.056], ["Si", 0.3338, 0.9999, 0.0562], ["Si", 0.166, 0.1666, 0.0565], ["Si", 0.3335, 0.5006, 0.0563], ["Si", 0.5005, 0.8329, 0.0563], ["Si", 0.5003, 0.3329, 0.0564], ["Si", 0.6669, 0.6658, 0.0569], ["Si", 0.8338, 0.0005, 0.0561], ["Si", 0.6675, 0.1674, 0.056], ["Si", 0.8336, 0.4992, 0.0563], ["Si", 0.9999, 0.8334, 0.0563], ["Si", 0.9998, 0.3334, 0.0558], ["C", 0.1667, 0.5, 0.0704], ["C", 0.3333, 0.8333, 0.0704], ["C", 0.1667, 1.0, 0.0704], ["C", 0.3333, 0.3333, 0.0704], ["C", 0.5, 0.6667, 0.0704], ["C", 0.5, 0.1667, 0.0704], ["C", 0.6667, 0.5, 0.0704], ["C", 0.8333, 0.8333, 0.0704], ["C", 0.6667, 1.0, 0.0704], ["C", 0.8333, 0.3333, 0.0704], ["C", 0.0, 0.6667, 0.0704], ["C", 0.0, 0.1667, 0.0704], ["Si", 0.1667, 0.5, 0.1129], ["Si", 0.3333, 0.8333, 0.1129], ["Si", 0.1667, 1.0, 0.1129], ["Si", 0.3333, 0.3333, 0.1129], ["Si", 0.5, 0.6667, 0.1129], ["Si", 0.5, 0.1667, 0.1129], ["Si", 0.6667, 0.5, 0.1129], ["Si", 0.8333, 0.8333, 0.1129], ["Si", 0.6667, 1.0, 0.1129], ["Si", 0.8333, 0.3333, 0.1129], ["Si", 0.0, 0.6667, 0.1129], ["Si", 0.0, 0.1667, 0.1129], ["C", 0.1667, 0.6667, 0.127], ["C", 0.3333, 0.0, 0.127], ["C", 0.1667, 0.1667, 0.127], ["C", 0.3333, 0.5, 0.127], ["C", 0.5, 0.8333, 0.127], ["C", 0.5, 0.3333, 0.127], ["C", 0.6667, 0.6667, 0.127], ["C", 0.8333, 0.0, 0.127], ["C", 0.6667, 0.1667, 0.127], ["C", 0.8333, 0.5, 0.127], ["C", 0.0, 0.8333, 0.127], ["C", 0.0, 0.3333, 0.127], ["Si", 0.1667, 0.6667, 0.1693], ["Si", 0.3333, 0.0, 0.1693], ["Si", 0.1667, 0.1667, 0.1693], ["Si", 0.3333, 0.5, 0.1693], ["Si", 0.5, 0.8333, 0.1693], ["Si", 0.5, 0.3333, 0.1693], ["Si", 0.6667, 0.6667, 0.1693], ["Si", 0.8333, 0.0, 0.1693], ["Si", 0.6667, 0.1667, 0.1693], ["Si", 0.8333, 0.5, 0.1693], ["Si", 0.0, 0.8333, 0.1693], ["Si", 0.0, 0.3333, 0.1693], ["C", 1.0, 0.5, 0.1833], ["C", 0.1667, 0.8333, 0.1833], ["C", 0.0, 0.0, 0.1833], ["C", 0.1667, 0.3333, 0.1833], ["C", 0.3333, 0.6667, 0.1833], ["C", 0.3333, 0.1667, 0.1833], ["C", 0.5, 0.5, 0.1833], ["C", 0.6667, 0.8333, 0.1833], ["C", 0.5, 1.0, 0.1833], ["C", 0.6667, 0.3333, 0.1833], ["C", 0.8333, 0.6667, 0.1833], ["C", 0.8333, 0.1667, 0.1833], ["Si", 1.0, 0.5, 0.2257], ["Si", 0.1667, 0.8333, 0.2257], ["Si", 0.0, 0.0, 0.2257], ["Si", 0.1667, 0.3333, 0.2257], ["Si", 0.3333, 0.6667, 0.2257], ["Si", 0.3333, 0.1667, 0.2257], ["Si", 0.5, 0.5, 0.2257], ["Si", 0.6667, 0.8333, 0.2257], ["Si", 0.5, 1.0, 0.2257], ["Si", 0.6667, 0.3333, 0.2257], ["Si", 0.8333, 0.6667, 0.2257], ["Si", 0.8333, 0.1667, 0.2257], ["C", 0.1667, 0.6667, 0.2399], ["C", 0.3333, 0.0, 0.2399], ["C", 0.1667, 0.1667, 0.2399], ["C", 0.3333, 0.5, 0.2399], ["C", 0.5, 0.8333, 0.2399], ["C", 0.5, 0.3333, 0.2399], ["C", 0.6667, 0.6667, 0.2399], ["C", 0.8333, 0.0, 0.2399], ["C", 0.6667, 0.1667, 0.2399], ["C", 0.8333, 0.5, 0.2399], ["C", 0.0, 0.8333, 0.2399], ["C", 0.0, 0.3333, 0.2399], ["H", 0.1667, 0.6667, 0.2639], ["H", 0.3333, 0.0, 0.2639], ["H", 0.1667, 0.1667, 0.2639], ["H", 0.3333, 0.5, 0.2639], ["H", 0.5, 0.8333, 0.2639], ["H", 0.5, 0.3333, 0.2639], ["H", 0.6667, 0.6667, 0.2639], ["H", 0.8333, 0.0, 0.2639], ["H", 0.6667, 0.1667, 0.2639], ["H", 0.8333, 0.5, 0.2639], ["H", 0.0, 0.8333, 0.2639], ["H", 0.0, 0.3333, 0.2639], ["Zr", 0.2091, 0.0163, 0.6862], ["O", 0.6282, 0.5776, 0.7169], ["O", 0.6737, 0.3455, 0.6497], ["O", 0.3407, 0.6993, 0.6522], ["O", 0.8352, 0.6528, 0.9636], ["O", 0.9785, 0.3155, 0.7006], ["O", 0.4881, 0.5059, 0.6529], ["Zr", 0.2549, 0.7906, 0.8668], ["O", 0.6676, 0.3454, 0.9617], ["O", 0.8295, 0.183, 0.6499], ["O", 0.0813, 0.9664, 0.7892], ["O", 0.1563, 0.8356, 0.9017], ["Zr", 0.7274, 0.0041, 0.7477], ["O", 0.3901, 0.2124, 0.7826], ["Pr", 0.8373, 0.5972, 0.8611], ["O", 0.0198, 0.8295, 0.7034], ["Pr", 0.8828, 0.561, 0.7522], ["O", 0.1255, 0.319, 0.8075], ["O", 0.7093, 0.178, 0.7608], ["O", 0.4402, 0.7107, 0.7094], ["Pr", 0.6111, 0.0253, 0.8412], ["O", 0.5491, 0.6278, 0.9095], ["O", 0.2435, 0.4662, 0.8604], ["Zr", 0.1447, 0.1696, 0.9367], ["O", 0.8326, 0.1673, 0.9613], ["O", 0.2818, 0.16, 0.9067], ["Zr", 0.6552, 0.5487, 0.9332], ["O", 0.757, 0.7616, 0.8479], ["O", 0.7639, 0.9937, 0.7005], ["Pr", 0.8816, 0.2601, 0.7989], ["O", 0.5147, 0.9965, 0.9637], ["Zr", 0.3198, 0.8001, 0.7382], ["O", 0.9889, 0.5274, 0.904], ["Zr", 0.0571, 0.6866, 0.6812], ["O", 0.1049, 0.1202, 0.7054], ["O", 0.6982, 0.8001, 0.753], ["Zr", 0.9634, 0.1413, 0.6798], ["O", 0.354, 0.1439, 0.7188], ["Pr", 0.1986, 0.5095, 0.9224], ["O", 0.8602, 0.5252, 0.6993], ["Zr", 0.5185, 0.1575, 0.7477], ["O", 0.4158, 0.7759, 0.8394], ["O", 0.3616, 0.678, 0.7655], ["O", 0.6566, 0.4082, 0.9021], ["Pr", 0.4646, 0.2349, 0.8709], ["O", 0.3423, 0.9509, 0.7703], ["O", 0.7014, 0.9782, 0.7982], ["Zr", 0.1142, 0.2546, 0.8537], ["O", 0.3474, 0.6749, 0.9615], ["O", 0.6362, 0.3787, 0.7574], ["Pr", 0.8286, 0.8499, 0.8013], ["O", 0.8982, 0.1702, 0.8472], ["O", 0.6355, 0.2353, 0.7058], ["Zr", 0.8105, 0.3332, 0.6811], ["O", 0.1773, 0.3391, 0.9628], ["O", 0.8478, 0.6917, 0.9079], ["O", 0.2363, 0.1641, 0.8399], ["O", 0.6464, 0.8391, 0.6517], ["Pr", 0.5655, 0.8503, 0.9302], ["Pr", 0.5054, 0.6282, 0.8597], ["Pr", 0.3504, 0.0099, 0.9325], ["O", 0.1344, 0.6296, 0.7185], ["O", 0.3515, 0.7336, 0.8993], ["O", 0.8562, 0.6744, 0.6508], ["O", 0.6251, 0.2457, 0.8234], ["O", 0.0063, 0.5129, 0.9611], ["O", 0.5083, 0.0141, 0.6492], ["Pr", 0.2249, 0.5723, 0.8085], ["O", 0.5259, 0.9686, 0.7271], ["Pr", 0.7759, 0.7673, 0.6883], ["Pr", 0.1798, 0.2125, 0.7556], ["O", 0.5742, 0.0864, 0.8961], ["O", 0.14, 0.3087, 0.6513], ["Zr", 0.4981, 0.6059, 0.7472], ["O", 0.3144, 0.1638, 0.9641], ["O", 0.5025, 0.4928, 0.9644], ["O", 0.0931, 0.6657, 0.8408], ["O", 0.0115, 0.4961, 0.7804], ["Pr", 0.7839, 0.2866, 0.9251], ["Pr", 0.2387, 0.4976, 0.6876], ["O", 0.162, 0.8287, 0.963], ["O", 0.5673, 0.4537, 0.8455], ["Zr", 0.0044, 0.6873, 0.932], ["Zr", 0.5138, 0.8885, 0.6806], ["O", 0.1571, 0.8518, 0.6492], ["O", 0.0076, 0.5078, 0.6513], ["O", 0.934, 0.1197, 0.76], ["O", 0.9907, 0.9983, 0.6513], ["O", 0.3532, 0.9871, 0.845], ["O", 0.7868, 0.5923, 0.799], ["Zr", 0.5853, 0.4105, 0.8006], ["Zr", 0.2688, 0.0366, 0.8075], ["O", 0.2966, 0.877, 0.6954], ["O", 0.3263, 0.1627, 0.6525], ["O", 0.0805, 0.2531, 0.9029], ["O", 0.0066, 0.004, 0.9619], ["O", 0.6832, 0.8138, 0.9648], ["Pr", 0.5127, 0.3636, 0.6895], ["O", 0.3351, 0.4196, 0.7263], ["O", 0.4801, 0.5212, 0.7887]]}, "structure_after_r2scan": {"lattice_angstrom": [[9.228, 5.328, 0.0], [-9.228, 5.328, 0.0], [0.0, 0.0, 44.613]], "sites_fractional": [["Si", 0.9998, 0.5003, 0.614], ["Si", 0.1634, 0.8365, 0.6128], ["Si", 0.9963, 0.9971, 0.6142], ["Si", 0.16, 0.3271, 0.6151], ["Si", 0.3324, 0.6716, 0.6155], ["Si", 0.3297, 0.1651, 0.6151], ["Si", 0.4966, 0.5013, 0.6167], ["Si", 0.6617, 0.8321, 0.6144], ["Si", 0.4987, 0.0022, 0.6133], ["Si", 0.6651, 0.3349, 0.6133], ["Si", 0.8355, 0.6664, 0.6144], ["Si", 0.829, 0.1675, 0.6132], ["C", 0.1653, 0.6685, 0.6007], ["C", 0.332, 0.0014, 0.6001], ["C", 0.164, 0.1643, 0.6005], ["C", 0.3289, 0.5, 0.6023], ["C", 0.4978, 0.8341, 0.5999], ["C", 0.4964, 0.334, 0.6014], ["C", 0.6655, 0.6661, 0.6015], ["C", 0.8301, 0.9996, 0.6008], ["C", 0.6643, 0.168, 0.5995], ["C", 0.8333, 0.4998, 0.5999], ["C", 0.9971, 0.8337, 0.5992], ["C", 0.9979, 0.3331, 0.6002], ["Si", 0.1665, 0.6668, 0.558], ["Si", 0.3331, 0.0005, 0.5578], ["Si", 0.1663, 0.1661, 0.5581], ["Si", 0.3325, 0.5, 0.5588], ["Si", 0.4994, 0.8331, 0.5578], ["Si", 0.499, 0.3334, 0.5584], ["Si", 0.6664, 0.6663, 0.5585], ["Si", 0.8327, 0.9996, 0.558], ["Si", 0.6663, 0.1669, 0.5575], ["Si", 0.8335, 0.5, 0.5578], ["Si", 0.9992, 0.8335, 0.5575], ["Si", 0.9998, 0.3334, 0.5578], ["C", 0.1667, 0.5, 0.5438], ["C", 0.3333, 0.8333, 0.5438], ["C", 0.1667, 1.0, 0.5438], ["C", 0.3333, 0.3333, 0.5438], ["C", 0.5, 0.6667, 0.5438], ["C", 0.5, 0.1667, 0.5438], ["C", 0.6667, 0.5, 0.5438], ["C", 0.8333, 0.8333, 0.5438], ["C", 0.6667, 1.0, 0.5438], ["C", 0.8333, 0.3333, 0.5438], ["C", 0.0, 0.6667, 0.5438], ["C", 0.0, 0.1667, 0.5438], ["Si", 0.1667, 0.5, 0.5014], ["Si", 0.3333, 0.8333, 0.5014], ["Si", 0.1667, 1.0, 0.5014], ["Si", 0.3333, 0.3333, 0.5014], ["Si", 0.5, 0.6667, 0.5014], ["Si", 0.5, 0.1667, 0.5014], ["Si", 0.6667, 0.5, 0.5014], ["Si", 0.8333, 0.8333, 0.5014], ["Si", 0.6667, 1.0, 0.5014], ["Si", 0.8333, 0.3333, 0.5014], ["Si", 0.0, 0.6667, 0.5014], ["Si", 0.0, 0.1667, 0.5014], ["C", 0.1667, 0.6667, 0.4872], ["C", 0.3333, 0.0, 0.4872], ["C", 0.1667, 0.1667, 0.4872], ["C", 0.3333, 0.5, 0.4872], ["C", 0.5, 0.8333, 0.4872], ["C", 0.5, 0.3333, 0.4872], ["C", 0.6667, 0.6667, 0.4872], ["C", 0.8333, 0.0, 0.4872], ["C", 0.6667, 0.1667, 0.4872], ["C", 0.8333, 0.5, 0.4872], ["C", 0.0, 0.8333, 0.4872], ["C", 0.0, 0.3333, 0.4872], ["Si", 0.1667, 0.6667, 0.4449], ["Si", 0.3333, 0.0, 0.4449], ["Si", 0.1667, 0.1667, 0.4449], ["Si", 0.3333, 0.5, 0.4449], ["Si", 0.5, 0.8333, 0.4449], ["Si", 0.5, 0.3333, 0.4449], ["Si", 0.6667, 0.6667, 0.4449], ["Si", 0.8333, 0.0, 0.4449], ["Si", 0.6667, 0.1667, 0.4449], ["Si", 0.8333, 0.5, 0.4449], ["Si", 0.0, 0.8333, 0.4449], ["Si", 0.0, 0.3333, 0.4449], ["C", 1.0, 0.5, 0.431], ["C", 0.1667, 0.8333, 0.431], ["C", 0.0, 0.0, 0.431], ["C", 0.1667, 0.3333, 0.431], ["C", 0.3333, 0.6667, 0.431], ["C", 0.3333, 0.1667, 0.431], ["C", 0.5, 0.5, 0.431], ["C", 0.6667, 0.8333, 0.431], ["C", 0.5, 1.0, 0.431], ["C", 0.6667, 0.3333, 0.431], ["C", 0.8333, 0.6667, 0.431], ["C", 0.8333, 0.1667, 0.431], ["Si", 1.0, 0.5, 0.3885], ["Si", 0.1667, 0.8333, 0.3885], ["Si", 0.0, 0.0, 0.3885], ["Si", 0.1667, 0.3333, 0.3885], ["Si", 0.3333, 0.6667, 0.3885], ["Si", 0.3333, 0.1667, 0.3885], ["Si", 0.5, 0.5, 0.3885], ["Si", 0.6667, 0.8333, 0.3885], ["Si", 0.5, 1.0, 0.3885], ["Si", 0.6667, 0.3333, 0.3885], ["Si", 0.8333, 0.6667, 0.3885], ["Si", 0.8333, 0.1667, 0.3885], ["C", 0.1667, 0.6667, 0.3744], ["C", 0.3333, 0.0, 0.3744], ["C", 0.1667, 0.1667, 0.3744], ["C", 0.3333, 0.5, 0.3744], ["C", 0.5, 0.8333, 0.3744], ["C", 0.5, 0.3333, 0.3744], ["C", 0.6667, 0.6667, 0.3744], ["C", 0.8333, 0.0, 0.3744], ["C", 0.6667, 0.1667, 0.3744], ["C", 0.8333, 0.5, 0.3744], ["C", 0.0, 0.8333, 0.3744], ["C", 0.0, 0.3333, 0.3744], ["H", 0.1667, 0.6667, 0.3504], ["H", 0.3333, 0.0, 0.3504], ["H", 0.1667, 0.1667, 0.3504], ["H", 0.3333, 0.5, 0.3504], ["H", 0.5, 0.8333, 0.3504], ["H", 0.5, 0.3333, 0.3504], ["H", 0.6667, 0.6667, 0.3504], ["H", 0.8333, 0.0, 0.3504], ["H", 0.6667, 0.1667, 0.3504], ["H", 0.8333, 0.5, 0.3504], ["H", 0.0, 0.8333, 0.3504], ["H", 0.0, 0.3333, 0.3504], ["Si", 0.0036, 0.5012, 0.9995], ["Si", 0.165, 0.8302, 0.0007], ["Si", 0.0005, 0.9991, 0.9993], ["Si", 0.1702, 0.3342, 0.0003], ["Si", 0.3365, 0.6674, 0.9988], ["Si", 0.333, 0.1668, 0.0006], ["Si", 0.5013, 0.4984, 0.0007], ["Si", 0.6734, 0.8305, 0.0004], ["Si", 0.5083, 0.0001, 0.9999], ["Si", 0.6679, 0.3343, 0.9991], ["Si", 0.8338, 0.6631, 0.0009], ["Si", 0.8367, 0.1669, 0.9984], ["C", 0.1696, 0.6666, 0.0139], ["C", 0.336, 0.9987, 0.0128], ["C", 0.1667, 0.1661, 0.0142], ["C", 0.3351, 0.5009, 0.0137], ["C", 0.5039, 0.8319, 0.0135], ["C", 0.5008, 0.3314, 0.0141], ["C", 0.6686, 0.6633, 0.0149], ["C", 0.8364, 0.0011, 0.0137], ["C", 0.6705, 0.1687, 0.0133], ["C", 0.8358, 0.4981, 0.014], ["C", 0.9999, 0.8327, 0.0139], ["C", 0.003, 0.3342, 0.0131], ["Si", 0.1673, 0.6664, 0.0562], ["Si", 0.334, 0.9997, 0.056], ["Si", 0.1662, 0.1666, 0.0564], ["Si", 0.3335, 0.5004, 0.0562], ["Si", 0.5005, 0.8328, 0.056], ["Si", 0.5003, 0.3329, 0.0564], ["Si", 0.667, 0.6659, 0.0567], ["Si", 0.834, 0.0005, 0.056], ["Si", 0.6675, 0.1672, 0.0559], ["Si", 0.8336, 0.4992, 0.0563], ["Si", 0.9995, 0.8333, 0.0564], ["Si", 0.0003, 0.3334, 0.0559], ["C", 0.1667, 0.5, 0.0704], ["C", 0.3333, 0.8333, 0.0704], ["C", 0.1667, 1.0, 0.0704], ["C", 0.3333, 0.3333, 0.0704], ["C", 0.5, 0.6667, 0.0704], ["C", 0.5, 0.1667, 0.0704], ["C", 0.6667, 0.5, 0.0704], ["C", 0.8333, 0.8333, 0.0704], ["C", 0.6667, 1.0, 0.0704], ["C", 0.8333, 0.3333, 0.0704], ["C", 0.0, 0.6667, 0.0704], ["C", 0.0, 0.1667, 0.0704], ["Si", 0.1667, 0.5, 0.1129], ["Si", 0.3333, 0.8333, 0.1129], ["Si", 0.1667, 1.0, 0.1129], ["Si", 0.3333, 0.3333, 0.1129], ["Si", 0.5, 0.6667, 0.1129], ["Si", 0.5, 0.1667, 0.1129], ["Si", 0.6667, 0.5, 0.1129], ["Si", 0.8333, 0.8333, 0.1129], ["Si", 0.6667, 1.0, 0.1129], ["Si", 0.8333, 0.3333, 0.1129], ["Si", 0.0, 0.6667, 0.1129], ["Si", 0.0, 0.1667, 0.1129], ["C", 0.1667, 0.6667, 0.127], ["C", 0.3333, 0.0, 0.127], ["C", 0.1667, 0.1667, 0.127], ["C", 0.3333, 0.5, 0.127], ["C", 0.5, 0.8333, 0.127], ["C", 0.5, 0.3333, 0.127], ["C", 0.6667, 0.6667, 0.127], ["C", 0.8333, 0.0, 0.127], ["C", 0.6667, 0.1667, 0.127], ["C", 0.8333, 0.5, 0.127], ["C", 0.0, 0.8333, 0.127], ["C", 0.0, 0.3333, 0.127], ["Si", 0.1667, 0.6667, 0.1693], ["Si", 0.3333, 0.0, 0.1693], ["Si", 0.1667, 0.1667, 0.1693], ["Si", 0.3333, 0.5, 0.1693], ["Si", 0.5, 0.8333, 0.1693], ["Si", 0.5, 0.3333, 0.1693], ["Si", 0.6667, 0.6667, 0.1693], ["Si", 0.8333, 0.0, 0.1693], ["Si", 0.6667, 0.1667, 0.1693], ["Si", 0.8333, 0.5, 0.1693], ["Si", 0.0, 0.8333, 0.1693], ["Si", 0.0, 0.3333, 0.1693], ["C", 1.0, 0.5, 0.1833], ["C", 0.1667, 0.8333, 0.1833], ["C", 0.0, 0.0, 0.1833], ["C", 0.1667, 0.3333, 0.1833], ["C", 0.3333, 0.6667, 0.1833], ["C", 0.3333, 0.1667, 0.1833], ["C", 0.5, 0.5, 0.1833], ["C", 0.6667, 0.8333, 0.1833], ["C", 0.5, 1.0, 0.1833], ["C", 0.6667, 0.3333, 0.1833], ["C", 0.8333, 0.6667, 0.1833], ["C", 0.8333, 0.1667, 0.1833], ["Si", 1.0, 0.5, 0.2257], ["Si", 0.1667, 0.8333, 0.2257], ["Si", 0.0, 0.0, 0.2257], ["Si", 0.1667, 0.3333, 0.2257], ["Si", 0.3333, 0.6667, 0.2257], ["Si", 0.3333, 0.1667, 0.2257], ["Si", 0.5, 0.5, 0.2257], ["Si", 0.6667, 0.8333, 0.2257], ["Si", 0.5, 1.0, 0.2257], ["Si", 0.6667, 0.3333, 0.2257], ["Si", 0.8333, 0.6667, 0.2257], ["Si", 0.8333, 0.1667, 0.2257], ["C", 0.1667, 0.6667, 0.2399], ["C", 0.3333, 0.0, 0.2399], ["C", 0.1667, 0.1667, 0.2399], ["C", 0.3333, 0.5, 0.2399], ["C", 0.5, 0.8333, 0.2399], ["C", 0.5, 0.3333, 0.2399], ["C", 0.6667, 0.6667, 0.2399], ["C", 0.8333, 0.0, 0.2399], ["C", 0.6667, 0.1667, 0.2399], ["C", 0.8333, 0.5, 0.2399], ["C", 0.0, 0.8333, 0.2399], ["C", 0.0, 0.3333, 0.2399], ["H", 0.1667, 0.6667, 0.2639], ["H", 0.3333, 0.0, 0.2639], ["H", 0.1667, 0.1667, 0.2639], ["H", 0.3333, 0.5, 0.2639], ["H", 0.5, 0.8333, 0.2639], ["H", 0.5, 0.3333, 0.2639], ["H", 0.6667, 0.6667, 0.2639], ["H", 0.8333, 0.0, 0.2639], ["H", 0.6667, 0.1667, 0.2639], ["H", 0.8333, 0.5, 0.2639], ["H", 0.0, 0.8333, 0.2639], ["H", 0.0, 0.3333, 0.2639], ["Zr", 0.201, 0.0064, 0.6859], ["O", 0.6167, 0.5475, 0.7172], ["O", 0.6707, 0.3374, 0.65], ["O", 0.3385, 0.6897, 0.6527], ["O", 0.8344, 0.6506, 0.9638], ["O", 0.9753, 0.3058, 0.7002], ["O", 0.493, 0.5027, 0.6534], ["Zr", 0.2662, 0.7712, 0.8659], ["O", 0.6679, 0.3454, 0.962], ["O", 0.8265, 0.1738, 0.6503], ["O", 0.0751, 0.953, 0.7879], ["O", 0.167, 0.7989, 0.9036], ["Zr", 0.7162, 0.9745, 0.7492], ["O", 0.3955, 0.1944, 0.7827], ["Pr", 0.8248, 0.5602, 0.8618], ["O", 0.0085, 0.8191, 0.703], ["Pr", 0.8871, 0.5535, 0.7526], ["O", 0.1214, 0.293, 0.8034], ["O", 0.665, 0.1167, 0.7682], ["O", 0.4404, 0.6966, 0.709], ["Pr", 0.615, 0.0109, 0.8391], ["O", 0.562, 0.6221, 0.9097], ["O", 0.2506, 0.4434, 0.8535], ["Zr", 0.1514, 0.1648, 0.9363], ["O", 0.8411, 0.1733, 0.9619], ["O", 0.2777, 0.1357, 0.9062], ["Zr", 0.6543, 0.5317, 0.9335], ["O", 0.7579, 0.735, 0.8491], ["O", 0.7592, 0.9707, 0.7008], ["Pr", 0.8791, 0.2441, 0.7964], ["O", 0.5215, 1.0, 0.9629], ["Zr", 0.3192, 0.7837, 0.7373], ["O", 0.9591, 0.4873, 0.9059], ["Zr", 0.0563, 0.6816, 0.6816], ["O", 0.1012, 0.1114, 0.7057], ["O", 0.7008, 0.776, 0.7528], ["Zr", 0.9542, 0.1253, 0.6808], ["O", 0.352, 0.1362, 0.7179], ["Pr", 0.1712, 0.487, 0.9237], ["O", 0.861, 0.5192, 0.6999], ["Zr", 0.5174, 0.1427, 0.7464], ["O", 0.4244, 0.7603, 0.8383], ["O", 0.3693, 0.6708, 0.7663], ["O", 0.6401, 0.3822, 0.9018], ["Pr", 0.4551, 0.2073, 0.8693], ["O", 0.3269, 0.9261, 0.7687], ["O", 0.7122, 0.9505, 0.7994], ["Zr", 0.1125, 0.236, 0.8507], ["O", 0.3374, 0.6695, 0.9615], ["O", 0.6591, 0.3557, 0.7602], ["Pr", 0.8275, 0.8198, 0.8023], ["O", 0.8969, 0.163, 0.8453], ["O", 0.6423, 0.2311, 0.7071], ["Zr", 0.8138, 0.3298, 0.6808], ["O", 0.1775, 0.3334, 0.9627], ["O", 0.846, 0.6683, 0.9076], ["O", 0.2305, 0.1388, 0.8389], ["O", 0.6476, 0.8293, 0.6515], ["Pr", 0.5395, 0.8182, 0.9311], ["Pr", 0.504, 0.6097, 0.8609], ["Pr", 0.3402, 0.9926, 0.934], ["O", 0.1321, 0.6135, 0.7185], ["O", 0.3454, 0.682, 0.8956], ["O", 0.8535, 0.6672, 0.6507], ["O", 0.6439, 0.2426, 0.8267], ["O", 0.011, 0.5126, 0.9623], ["O", 0.5047, 0.0051, 0.65], ["Pr", 0.2253, 0.5511, 0.8075], ["O", 0.5232, 0.955, 0.7249], ["Pr", 0.7618, 0.7432, 0.6882], ["Pr", 0.1712, 0.1943, 0.7562], ["O", 0.5524, 0.0471, 0.8963], ["O", 0.139, 0.3039, 0.6516], ["Zr", 0.4926, 0.5858, 0.7468], ["O", 0.3179, 0.1622, 0.9638], ["O", 0.5047, 0.4948, 0.9644], ["O", 0.0998, 0.6434, 0.8419], ["O", 0.0116, 0.482, 0.7808], ["Pr", 0.7569, 0.2564, 0.9255], ["Pr", 0.2317, 0.4844, 0.6881], ["O", 0.1521, 0.8217, 0.9636], ["O", 0.5581, 0.4299, 0.8452], ["Zr", 0.9989, 0.6684, 0.9328], ["Zr", 0.5146, 0.8737, 0.6793], ["O", 0.1552, 0.8451, 0.6493], ["O", 0.006, 0.5029, 0.6516], ["O", 0.9219, 0.116, 0.7561], ["O", 0.9911, 0.9931, 0.6515], ["O", 0.3563, 0.9697, 0.8425], ["O", 0.7893, 0.5756, 0.8], ["Zr", 0.5894, 0.3928, 0.801], ["Zr", 0.2644, 0.0139, 0.8056], ["O", 0.2805, 0.8637, 0.6965], ["O", 0.3229, 0.1565, 0.6525], ["O", 0.0947, 0.2514, 0.9014], ["O", 0.011, 0.0059, 0.9621], ["O", 0.687, 0.8203, 0.9647], ["Pr", 0.5068, 0.3435, 0.6872], ["O", 0.3193, 0.4045, 0.7276], ["O", 0.4833, 0.499, 0.7872]]}, "definitions": "The barrier for holes is the channel's valence edge less the insulator's, and that for electrons is the insulator's conduction edge less the channel's. By our own rule, the glass's valence edge passes over one filled level for every 20 anions, which in oxides usually puts it 0.2 to 0.7 eV under the highest, and with nitrogen can put it further. Its conduction edge passes over up to as many empty levels that are spread over fewer than ten atoms.", "run_times": ["r²SCAN and HSE06 on the channel's crystal in our DFT code (8 atoms): 8 s on 16 vCPUs (Intel Xeon).", "melt, quench and vibrations of the glass with PET-MAD, 6 runs (99 atoms): 1,091 to 2,233 s each on 4 vCPUs (AMD EPYC, Intel Xeon).", "r²SCAN relaxation of the glass in our DFT code, 6 runs (99 atoms): 152 to 2,165 s each on 16 vCPUs (AMD EPYC, Intel Xeon).", "levels of the glass in our DFT code, once with HSE06 and twice with dielectric-dependent PBE0, 6 runs (99 atoms): 219 to 411 s each on 16 vCPUs (AMD EPYC, Intel Xeon).", "melt and quench of the insulator on the channel with PET-MAD, 10 runs (268 atoms): 625 to 1,461 s each on 16 vCPUs (AMD EPYC, Intel Xeon).", "r²SCAN relaxation of the stack in our DFT code, 10 runs (364 atoms): 320 to 1,356 s each on 16 vCPUs (AMD EPYC, Intel Xeon)."]}